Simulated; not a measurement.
{"series": "Monolayers of NbOI₂'s type, with Ta and X", "what_changes": "the element X", "about": "These values are gathered from the members' own records, and the series may have further members that aren't given here. A pair of members is compared in the methods that have both. The methods disagree on it if two put it in opposite orders, each by more than any stated margin, and it's otherwise too close to tell if one is within that margin. Signs are counted likewise. A percentage is null where the mean size is within the margin. Agreement between methods doesn't show that they're right.", "quantities": [{"quantity": "the size of the polarisation along x, in pC/m", "methods_and_checks": ["Plane-wave PAW DFT in VASP, for free-standing layers with static nuclei, each in its method's own structure. Any values in HSE06 or the RPA are instead single points on the r²SCAN+rVV10 structures. Each layer's type of structure is assumed, and it may never have been made in that form. The layer has metal–oxygen chains along x, which halogens bridge along y, in a rectangular cell of 8 atoms. Its polar shift is the metals' along x, from midway between their oxygens. The pairing is the difference between the long and short metal–metal distances along y. The barrier is the top of the path over the polar form, with that form's lattice held. Polarisations, energies and gaps weren't checked against measurements. r²SCAN+rVV10's polar displacements are 21% off those measured in bulk crystals."], "members": [{"member": "TaOBr₂", "r²SCAN+rVV10": 0.0, "r²SCAN": 0.0, "PBEsol": 0.0, "LDA": 0.0}, {"member": "TaOCl₂", "r²SCAN+rVV10": 0.0, "r²SCAN": 0.0, "PBEsol": 0.0, "LDA": 0.0}, {"member": "TaOF₂", "note": "In PBEsol and LDA it's unstable, and is left out. In r²SCAN+rVV10 another form lies lower. Its own record lists a doubt.", "r²SCAN+rVV10": 0.0, "r²SCAN": 0.0}, {"member": "TaOI₂", "r²SCAN+rVV10": 0.0, "r²SCAN": 0.0, "PBEsol": 0.0, "LDA": 0.0}], "agreement": {"margin": 2.0, "all methods": {"on_each_member's_sign": {"agree": 0, "disagree": 0, "too_close_to_tell": 4}, "on_each_pair's_order": {"agree": 0, "disagree": 0, "too_close_to_tell": 6}}, "r²SCAN against r²SCAN+rVV10": {"on_each_member's_sign": {"agree": 0, "disagree": 0, "too_close_to_tell": 4}, "on_each_pair's_order": {"agree": 0, "disagree": 0, "too_close_to_tell": 6}, "mean_difference": 0.0, "mean_absolute_difference_as_percent_of_the_mean_size": null, "mean_absolute_difference_in_changes_between_members_as_percent_of_their_mean_size": null}, "PBEsol against r²SCAN+rVV10": {"on_each_member's_sign": {"agree": 0, "disagree": 0, "too_close_to_tell": 3}, "on_each_pair's_order": {"agree": 0, "disagree": 0, "too_close_to_tell": 3}, "mean_difference": 0.0, "mean_absolute_difference_as_percent_of_the_mean_size": null, "mean_absolute_difference_in_changes_between_members_as_percent_of_their_mean_size": null}, "LDA against r²SCAN+rVV10": {"on_each_member's_sign": {"agree": 0, "disagree": 0, "too_close_to_tell": 3}, "on_each_pair's_order": {"agree": 0, "disagree": 0, "too_close_to_tell": 3}, "mean_difference": 0.0, "mean_absolute_difference_as_percent_of_the_mean_size": null, "mean_absolute_difference_in_changes_between_members_as_percent_of_their_mean_size": null}}}, {"quantity": "the energy with no polar shift over the polar form's, on that form's lattice, in meV per cell", "methods_and_checks": ["Plane-wave PAW DFT in VASP, for free-standing layers with static nuclei, each in its method's own structure. Any values in HSE06 or the RPA are instead single points on the r²SCAN+rVV10 structures. Each layer's type of structure is assumed, and it may never have been made in that form. The layer has metal–oxygen chains along x, which halogens bridge along y, in a rectangular cell of 8 atoms. Its polar shift is the metals' along x, from midway between their oxygens. The pairing is the difference between the long and short metal–metal distances along y. The barrier is the top of the path over the polar form, with that form's lattice held. Polarisations, energies and gaps weren't checked against measurements. r²SCAN+rVV10's polar displacements are 21% off those measured in bulk crystals."], "members": [{"member": "TaOBr₂", "r²SCAN+rVV10": 0.0, "r²SCAN": 0.0, "PBEsol": 0.0, "LDA": 0.0}, {"member": "TaOCl₂", "r²SCAN+rVV10": 0.0, "r²SCAN": 0.0, "PBEsol": 0.0, "LDA": 0.0}, {"member": "TaOF₂", "note": "In PBEsol and LDA it's unstable, and is left out. In r²SCAN+rVV10 another form lies lower. Its own record lists a doubt.", "r²SCAN+rVV10": 0.0, "r²SCAN": 0.0}, {"member": "TaOI₂", "r²SCAN+rVV10": 0.0, "r²SCAN": 0.0, "PBEsol": 0.0, "LDA": 0.0}], "agreement": {"margin": 0.5, "all methods": {"on_each_member's_sign": {"agree": 0, "disagree": 0, "too_close_to_tell": 4}, "on_each_pair's_order": {"agree": 0, "disagree": 0, "too_close_to_tell": 6}}, "r²SCAN against r²SCAN+rVV10": {"on_each_member's_sign": {"agree": 0, "disagree": 0, "too_close_to_tell": 4}, "on_each_pair's_order": {"agree": 0, "disagree": 0, "too_close_to_tell": 6}, "mean_difference": 0.0, "mean_absolute_difference_as_percent_of_the_mean_size": null, "mean_absolute_difference_in_changes_between_members_as_percent_of_their_mean_size": null}, "PBEsol against r²SCAN+rVV10": {"on_each_member's_sign": {"agree": 0, "disagree": 0, "too_close_to_tell": 3}, "on_each_pair's_order": {"agree": 0, "disagree": 0, "too_close_to_tell": 3}, "mean_difference": 0.0, "mean_absolute_difference_as_percent_of_the_mean_size": null, "mean_absolute_difference_in_changes_between_members_as_percent_of_their_mean_size": null}, "LDA against r²SCAN+rVV10": {"on_each_member's_sign": {"agree": 0, "disagree": 0, "too_close_to_tell": 3}, "on_each_pair's_order": {"agree": 0, "disagree": 0, "too_close_to_tell": 3}, "mean_difference": 0.0, "mean_absolute_difference_as_percent_of_the_mean_size": null, "mean_absolute_difference_in_changes_between_members_as_percent_of_their_mean_size": null}}}, {"quantity": "the polar shift along x, in Å", "methods_and_checks": ["Plane-wave PAW DFT in VASP, for free-standing layers with static nuclei, each in its method's own structure. Any values in HSE06 or the RPA are instead single points on the r²SCAN+rVV10 structures. Each layer's type of structure is assumed, and it may never have been made in that form. The layer has metal–oxygen chains along x, which halogens bridge along y, in a rectangular cell of 8 atoms. Its polar shift is the metals' along x, from midway between their oxygens. The pairing is the difference between the long and short metal–metal distances along y. The barrier is the top of the path over the polar form, with that form's lattice held. Polarisations, energies and gaps weren't checked against measurements. r²SCAN+rVV10's polar displacements are 21% off those measured in bulk crystals."], "members": [{"member": "TaOBr₂", "r²SCAN+rVV10": 0.0, "r²SCAN": 0.0, "PBEsol": 0.0, "LDA": 0.0}, {"member": "TaOCl₂", "r²SCAN+rVV10": 0.0, "r²SCAN": 0.0, "PBEsol": 0.0, "LDA": 0.0}, {"member": "TaOF₂", "note": "In PBEsol and LDA it's unstable, and is left out. In r²SCAN+rVV10 another form lies lower. Its own record lists a doubt.", "r²SCAN+rVV10": 0.0, "r²SCAN": 0.0}, {"member": "TaOI₂", "r²SCAN+rVV10": 0.0, "r²SCAN": 0.0, "PBEsol": 0.0, "LDA": 0.0}], "agreement": {"margin": 0.01, "all methods": {"on_each_member's_sign": {"agree": 0, "disagree": 0, "too_close_to_tell": 4}, "on_each_pair's_order": {"agree": 0, "disagree": 0, "too_close_to_tell": 6}}, "r²SCAN against r²SCAN+rVV10": {"on_each_member's_sign": {"agree": 0, "disagree": 0, "too_close_to_tell": 4}, "on_each_pair's_order": {"agree": 0, "disagree": 0, "too_close_to_tell": 6}, "mean_difference": 0.0, "mean_absolute_difference_as_percent_of_the_mean_size": null, "mean_absolute_difference_in_changes_between_members_as_percent_of_their_mean_size": null}, "PBEsol against r²SCAN+rVV10": {"on_each_member's_sign": {"agree": 0, "disagree": 0, "too_close_to_tell": 3}, "on_each_pair's_order": {"agree": 0, "disagree": 0, "too_close_to_tell": 3}, "mean_difference": 0.0, "mean_absolute_difference_as_percent_of_the_mean_size": null, "mean_absolute_difference_in_changes_between_members_as_percent_of_their_mean_size": null}, "LDA against r²SCAN+rVV10": {"on_each_member's_sign": {"agree": 0, "disagree": 0, "too_close_to_tell": 3}, "on_each_pair's_order": {"agree": 0, "disagree": 0, "too_close_to_tell": 3}, "mean_difference": 0.0, "mean_absolute_difference_as_percent_of_the_mean_size": null, "mean_absolute_difference_in_changes_between_members_as_percent_of_their_mean_size": null}}}, {"quantity": "the gap, in eV", "methods_and_checks": ["Plane-wave PAW DFT in VASP, for free-standing layers with static nuclei, each in its method's own structure. Any values in HSE06 or the RPA are instead single points on the r²SCAN+rVV10 structures. Each layer's type of structure is assumed, and it may never have been made in that form. The layer has metal–oxygen chains along x, which halogens bridge along y, in a rectangular cell of 8 atoms. Its polar shift is the metals' along x, from midway between their oxygens. The pairing is the difference between the long and short metal–metal distances along y. The barrier is the top of the path over the polar form, with that form's lattice held. Polarisations, energies and gaps weren't checked against measurements. r²SCAN+rVV10's polar displacements are 21% off those measured in bulk crystals."], "members": [{"member": "TaOBr₂", "r²SCAN+rVV10": 1.201, "r²SCAN": 1.186, "PBEsol": 0.872, "PBEsol with spin–orbit coupling": 0.844, "LDA": 0.854, "HSE06": 1.86}, {"member": "TaOCl₂", "r²SCAN+rVV10": 1.19, "r²SCAN": 1.191, "PBEsol": 0.782, "PBEsol with spin–orbit coupling": 0.765, "LDA": 0.739, "HSE06": 1.877}, {"member": "TaOF₂", "note": "In PBEsol and LDA it's unstable, and is left out. In r²SCAN+rVV10 another form lies lower. Its own record lists a doubt.", "r²SCAN+rVV10": 0.621, "r²SCAN": 0.65, "HSE06": 1.439}, {"member": "TaOI₂", "r²SCAN+rVV10": 1.236, "r²SCAN": 1.232, "PBEsol": 0.909, "PBEsol with spin–orbit coupling": 0.86, "LDA": 0.849, "HSE06": 1.817}], "agreement": {"margin": 0.02, "all methods": {"on_each_member's_sign": {"agree": 4, "disagree": 0}, "on_each_pair's_order": {"agree": 3, "disagree": 2, "too_close_to_tell": 1}}, "r²SCAN against r²SCAN+rVV10": {"on_each_member's_sign": {"agree": 4, "disagree": 0}, "on_each_pair's_order": {"agree": 5, "disagree": 0, "too_close_to_tell": 1}, "mean_difference": 0.00275, "mean_absolute_difference_as_percent_of_the_mean_size": 1.2, "mean_absolute_difference_in_changes_between_members_as_percent_of_their_mean_size": 7.4}, "HSE06 against r²SCAN+rVV10": {"on_each_member's_sign": {"agree": 4, "disagree": 0}, "on_each_pair's_order": {"agree": 3, "disagree": 2, "too_close_to_tell": 1}, "mean_difference": 0.686, "mean_absolute_difference_as_percent_of_the_mean_size": 64.6, "mean_absolute_difference_in_changes_between_members_as_percent_of_their_mean_size": 39.8}, "PBEsol against r²SCAN+rVV10": {"on_each_member's_sign": {"agree": 3, "disagree": 0}, "on_each_pair's_order": {"agree": 2, "disagree": 0, "too_close_to_tell": 1}, "mean_difference": -0.355, "mean_absolute_difference_as_percent_of_the_mean_size": 29.3, "mean_absolute_difference_in_changes_between_members_as_percent_of_their_mean_size": 176.1}, "PBEsol with spin–orbit coupling against r²SCAN+rVV10": {"on_each_member's_sign": {"agree": 3, "disagree": 0}, "on_each_pair's_order": {"agree": 1, "disagree": 0, "too_close_to_tell": 2}, "mean_difference": -0.386, "mean_absolute_difference_as_percent_of_the_mean_size": 31.9, "mean_absolute_difference_in_changes_between_members_as_percent_of_their_mean_size": 147.8}, "LDA against r²SCAN+rVV10": {"on_each_member's_sign": {"agree": 3, "disagree": 0}, "on_each_pair's_order": {"agree": 1, "disagree": 0, "too_close_to_tell": 2}, "mean_difference": -0.395, "mean_absolute_difference_as_percent_of_the_mean_size": 32.7, "mean_absolute_difference_in_changes_between_members_as_percent_of_their_mean_size": 226.1}}}]}